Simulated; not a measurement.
{"formula": "CaLaMnMoO6", "space_group": "Pc", "property": "band gap", "method": {"name": "HSE06, without phonons or spin–orbit coupling", "program": "dft", "known_error": "In our tests on 44 magnetic insulators of 3d metals, HSE06 missed the measured gap, mostly an edge of absorption, by 0.7 eV on average, and was usually too wide."}, "notes": ["Whether the gap is direct is judged in the zone of the magnetic cell, which is twice as large as the crystal's primitive cell and folds its bands.", "An atomic sphere holds only a third to three quarters of a 4d or 5d ion's spin.", "The remaining notes are on the crystal's structure and ground state.", "The gap in r²SCAN+U may be too narrow, but a U on Mo or W can also open a gap in a crystal that is really a metal.", "r²SCAN+U can choose the wrong magnetic order, or give one to a crystal that really has none."], "caution": "Some of these results are doubtful; see the notes after them.", "structure": {"cell": {"a": 5.546, "b": 5.689, "c": 9.665, "beta": 124.23}, "sites": [["Ca", "2a", 0, 0.1949, 0], ["La", "2a", 0.4699, 0.2994, 0.4898], ["Mn", "2a", 0.2326, 0.2482, 0.7446], ["Mo", "2a", 0.732, 0.2486, 0.244], ["O", "2a", 0.0725, 0.0547, 0.2931], ["O", "2a", 0.3871, 0.4419, 0.1941], ["O", "2a", 0.5003, 0.0273, 0.6963], ["O", "2a", 0.5922, 0.2834, 0.003], ["O", "2a", 0.8852, 0.2127, 0.4884], ["O", "2a", 0.9619, 0.4703, 0.7984]], "relaxed_in": "r²SCAN+U (U = 1.7 eV on Mn and 2.7 eV on Mo)", "starting_structure": "a calculated one from the Alexandria database"}, "values": {"band_gap_eV": 1.89, "gap_type": "direct", "least_direct_gap_eV": 1.89, "sizes_of_the_largest_moments_within_atomic_spheres_μB": {"Mn": 4.14, "Mo": 0.5}}, "ground_state": {"method": "r²SCAN+U", "program": "dft", "energy_above_hull_meV_per_atom": 13, "band_gap_eV": 1.28, "magnetic_order": "antiferromagnetic"}, "notes_on_the_results": {"notes": ["HSE06 can hold up moments and open a false gap in a compound of a 4d or 5d metal that is really a metal, as many ruthenates and molybdates are."]}, "run_times": {"this_property": ["HSE06 single point with band energies (40 atoms, 16 k-points, bands at 4 k-points, spin-polarised): 1.8 min on 32 vCPUs (AMD EPYC)."]}}